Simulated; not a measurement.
{"title": "Co-reactant's ligand exchange, on amorphous SiO₂ with 4.1 OH per nm²: first SiH₂(NHtBu)₂ binds at O–H and loses NHtBu as tBuNH₂; and in this step H₂O replaces the grafted group's NHtBu with OH, releasing tBuNH₂", "sort": "co-reactant's ligand exchange", "process": "Steps of this sort occur in a co-reactant's half-cycle of atomic layer deposition. These molecules and this surface are one of many combinations that were calculated for comparison, and need not be a working process.", "equation": "O–SiH₂(NHtBu)* + H₂O → O–SiH₂(OH)* + tBuNH₂", "notation": "A star marks what is bound to the surface. The atoms before a grafted atom count the surface's hydrogens that its ligands have taken, and it may be bonded to more. NHtBu is tert-butylamido.", "surface": "amorphous SiO₂ with 4.1 OH per nm², carrying the product of O–H* + SiH₂(NHtBu)₂ → O–SiH₂(NHtBu)* + tBuNH₂. Its Si atom is bonded to one O of the face's own", "molecules": ["SiH₂(NHtBu)₂, bis(tert-butylamino)silane (BTBAS)", "H₂O, water", "tBuNH₂, tert-butylamine"], "series": [{"series": "on several surfaces: first SiH₂(NHtBu)₂ binds at X–H and loses NHtBu as tBuNH₂; and in this step H₂O replaces the grafted group's NHtBu with OH, releasing tBuNH₂", "what_changes": "the surface", "here": "amorphous SiO₂ with 4.1 OH per nm²"}, {"series": "on amorphous SiO₂ with 4.1 OH per nm²: first SiH₂L₂ binds at O–H and loses L as HL; and in this step H₂O replaces the grafted group's L with OH, releasing HL", "what_changes": "the ligand L", "here": "NHtBu"}], "method": {"slab": "The slab was cut from a glass that the learned potential PET-MAD-S 1.6 quenched from the melt, and that r²SCAN+rVV10 relaxed to zero stress. Its lower part is held, and the cut bonds there are capped with H or OH. That potential chose which silanols to condense, and annealed the top, and r²SCAN+rVV10 then chose among several forms. This is one patch of 1.5 nm² of one glass, whose sites differ from each other and from other patches'. It has strained small rings, and hollows about 5 Å deep. For this record DFT relaxed all but the 34 held atoms of the slab's 118 (Si₃₀C₄H₂₃NO₆₀), in a periodic cell of 12.05 by 12.04 Å at 91° (1.45 nm²) that is 25 Å high.", "dft": "Plane-wave PAW DFT in our DFT code, with a cutoff of 540 eV (around which the plane waves fade out), the Γ point alone, Gaussian smearing of 0.01 eV and a dipole correction. Each gas is one molecule in a box, at the same cutoff. Structures were converged on r²SCAN+rVV10's own forces, to 0.03 eV/Å unless a doubt says otherwise, by our optimiser, in which a learned potential only chooses the next point. Each energy is then a single point with a search for lower electronic states, magnetic ones included. The values in HSE06-D3(BJ), rev-vdW-DF2, RPBE and ωB97M-V are such single points on r²SCAN+rVV10's structures, and not those methods' own minima or saddles. RPBE has no dispersion term, so can put a state that dispersion binds, as it does a large adsorbed molecule, far too high.", "search": "Paths were searched with the potential PET-MAD (PET-MAD-S 1.6, learned from r²SCAN without spin), with D3(BJ) added. From 2 choices of reacting atoms it relaxed 197 poses with the bonds half made, tried to climb from 32 of them to saddles, and drove the bonds from 20 other starts, and found 37 paths, repeats included. The choices were of these sorts: at the grafted Si, with the molecule's hydrogen going straight to the NHtBu; at the grafted Si, with the molecule's proton passed on by an OH bonded to one Si. A second learned potential made 152 further searches for saddles and relaxed 200 poses of the adsorbed gas. 6 of the lowest paths were then tried in DFT. Each saddle has a negative curvature in DFT, and was followed down on both sides. A lower path, or another reaction altogether, may exist. Any barrier between the gas and the path's start wasn't searched for in DFT.", "clusters": "A value “on a cluster” is the slab's in ωB97M-V, plus the named method's less ωB97M-V's on C4H19NO3Si2, which is cut from each structure around the reacting atoms, with H on its 4 cut bonds. A gas is its own cluster. Those runs are our DFT code's, all-electron and scalar-relativistic, with the functionals in x2c-TZVPPall with added diffuse functions, and with no counterpoise correction. CCSD(T) is on restricted Hartree–Fock orbitals, with a frozen core and frozen natural orbitals, in x2c-TZVPPall, and MP2 adds the step to x2c-QZVPPall with diffuse functions, without extrapolating. Whatever the cluster leaves out, such as most of a molecule's binding by dispersion, stays the hybrid's. As a test of the cut, the change from r²SCAN+rVV10 to ωB97M-V in the barrier differs by 0.07 eV between cluster and slab, or 29% of that value.", "zero_point_terms": "They are harmonic, from the vibrations of 13 atoms at and around the reacting bonds, with all the others held. Each is for r²SCAN+rVV10's own states, and needn't suit a method whose value is between others. None is given for a value whose free molecule isn't wholly among those atoms.", "warnings": "The optimiser's points go through the program's interface for dynamics, which can warn of a trajectory's energy whenever the search jumps to an unrelated structure. A real change of electronic state at a given structure shows against its single point, and is then listed as a doubt."}, "known_errors": ["This sort of step missed our check against measurements. Against 4 measured apparent activation energies, of silanes with silica's OH and of water with Al–CH₃, with zero-point terms added, r²SCAN+rVV10 was off by 0.27 eV on average (31% of their mean size), and too low in 2. On the same structures the error was 0.26 eV (30%) in HSE06-D3(BJ), 0.28 eV (33%) in rev-vdW-DF2, 0.48 eV (56%) in RPBE. Of 5 differences over 0.3 eV between those cases, r²SCAN+rVV10 had the right sign in 3, and was off by 0.45 eV (55%) on average. One reference was measured in supercritical CO₂, and one is our slope through two measured rates. No barrier of a metal precursor, or on a nitride, was checked. As a rough test of energies, one molecule's ligand exchanges in r²SCAN+rVV10 released this share of a whole cycle's measured heat, which includes the film's condensation: 72% for Al₂O₃.", "In 97 random steps of this kind, searched with one potential, a second search with twice the tries found a path more than 0.1 eV lower, or one with no barrier, in 16, where barriers averaged 0.9 eV. Three slower ones hadn't ended, and neither search can find a mechanism that wasn't among its routes.", "On our structures, mostly of non-metals, VASP's single points repeated 133 of r²SCAN+rVV10's barriers to 0.008 eV on average (1% of their mean size), and 159 reaction energies to 0.012 eV (1%). A finer k-mesh moved such values by under 0.01 eV on average (under 1%), and by 0.17 eV at most.", "Energies are electronic ones, extrapolated to no smearing, with no zero-point, thermal or entropy terms and no spin–orbit coupling. They hold for this slab and coverage, and the slab's size wasn't varied for this case."], "doubts": ["Some of these results are doubtful; see the notes after them."], "reacting_bonds": {"site_and_mechanism": "at the grafted Si, with the molecule's proton passed on by an OH bonded to one Si", "bonds_to_form": ["Si101–O119", "H120–O99", "H100–N108"], "bonds_to_break": ["O119–H120", "O99–H100"], "bonds_free_to_break_or_stay": ["Si101–N108"]}, "outcome": "One saddle was found on the path.", "values": [{"quantity": "barrier", "definition": "The energy of the saddle less that of the adsorbed complex. The path itself starts 0.22 eV above the latter, and no barrier between those two was calculated.", "eV": {"r²SCAN+rVV10": 0.25, "CCSD(T) on a cluster": 0.29, "HSE06-D3(BJ)": 0.31, "rev-vdW-DF2": 0.25, "RPBE": 0.34, "ωB97M-V": 0.27}, "agreement": "The slab's 4 methods with dispersion span 0.06 eV, or 24% of r²SCAN+rVV10's value.", "zero_point_term_to_add_eV": {"r²SCAN+rVV10": -0.09}}, {"quantity": "saddle's energy from the gas", "definition": "The energy of the saddle less that of the reactants apart. It's negative where the saddle lies below the gas's level.", "eV": {"r²SCAN+rVV10": -0.25, "CCSD(T) on a cluster": -0.13, "HSE06-D3(BJ)": -0.16, "rev-vdW-DF2": -0.2, "RPBE": 0.21, "ωB97M-V": -0.15}, "agreement": "The slab's 4 methods with dispersion agree on the sign, and span 0.10 eV, or 40% of r²SCAN+rVV10's value. RPBE, without dispersion, has the opposite sign to r²SCAN+rVV10.", "zero_point_term_to_add_eV": {"r²SCAN+rVV10": 0.01}}, {"quantity": "reverse barrier", "definition": "The energy of the saddle less that of the path's end.", "eV": {"r²SCAN+rVV10": 0.2, "CCSD(T) on a cluster": 0.21, "HSE06-D3(BJ)": 0.16, "rev-vdW-DF2": 0.12, "RPBE": -0.11, "ωB97M-V": 0.25}, "agreement": "The slab's 4 methods with dispersion span 0.13 eV, or 65% of r²SCAN+rVV10's value. RPBE, without dispersion, has the opposite sign to r²SCAN+rVV10.", "zero_point_term_to_add_eV": {"r²SCAN+rVV10": -0.15}}, {"quantity": "largest rise", "definition": "Each method's own largest rise from one state to a later one, between the reactants and the products, among the states that it calculated. In r²SCAN+rVV10 it's from the adsorbed complex to the products apart.", "eV": {"r²SCAN+rVV10": 0.27, "CCSD(T) on a cluster": 0.29, "HSE06-D3(BJ)": 0.33, "rev-vdW-DF2": 0.25, "RPBE": 0.45, "ωB97M-V": 0.27}, "agreement": "The slab's 4 methods with dispersion span 0.08 eV, or 30% of r²SCAN+rVV10's value."}, {"quantity": "adsorption energy", "definition": "The energy of the adsorbed complex less that of the reactants apart. It's negative where the gas binds, before it reacts. Only places near the reacting sites were searched.", "eV": {"r²SCAN+rVV10": -0.5, "CCSD(T) on a cluster": -0.42, "HSE06-D3(BJ)": -0.47, "rev-vdW-DF2": -0.45, "RPBE": -0.14, "ωB97M-V": -0.43}, "agreement": "The slab's 4 methods with dispersion agree on the sign, and span 0.07 eV, or 14% of r²SCAN+rVV10's value. RPBE, without dispersion, has the same sign as r²SCAN+rVV10.", "zero_point_term_to_add_eV": {"r²SCAN+rVV10": 0.11}}, {"quantity": "reaction energy", "definition": "The energy of the products apart less that of the reactants apart. It's negative where the step releases energy. The surface after was relaxed from this path's end, and may not be in its lowest form.", "eV": {"r²SCAN+rVV10": -0.23, "CCSD(T) on a cluster": -0.21, "HSE06-D3(BJ)": -0.14, "rev-vdW-DF2": -0.2, "RPBE": -0.59, "ωB97M-V": -0.2}, "agreement": "The slab's 4 methods with dispersion agree on the sign, and span 0.09 eV, or 39% of r²SCAN+rVV10's value. RPBE, without dispersion, has the same sign as r²SCAN+rVV10."}, {"quantity": "reaction energy before anything leaves", "definition": "The energy of the path's end less that of the reactants apart.", "eV": {"r²SCAN+rVV10": -0.45, "CCSD(T) on a cluster": -0.34, "HSE06-D3(BJ)": -0.32, "rev-vdW-DF2": -0.33, "RPBE": 0.32, "ωB97M-V": -0.4}, "agreement": "The slab's 4 methods with dispersion agree on the sign, and span 0.13 eV, or 29% of r²SCAN+rVV10's value. RPBE, without dispersion, has the opposite sign to r²SCAN+rVV10.", "zero_point_term_to_add_eV": {"r²SCAN+rVV10": 0.17}}, {"quantity": "desorption energy of what leaves", "definition": "The energy of the products apart less that of the path's end. It includes the surface's relaxation afterwards, and no barrier to it was searched for.", "eV": {"r²SCAN+rVV10": 0.22, "CCSD(T) on a cluster": 0.13, "HSE06-D3(BJ)": 0.19, "rev-vdW-DF2": 0.13, "RPBE": -0.91, "ωB97M-V": 0.21}, "agreement": "The slab's 4 methods with dispersion agree on the sign, and span 0.09 eV, or 41% of r²SCAN+rVV10's value. RPBE, without dispersion, has the opposite sign to r²SCAN+rVV10."}], "rate_constants": {"about": "log₁₀ of rates in s⁻¹ over one saddle at one site, by harmonic transition-state theory. Each takes its method's energies, and r²SCAN+rVV10's quantum vibrations of the atoms that the zero-point terms cover, with those under 50 cm⁻¹ raised to that. The spread is that of the methods with dispersion. It isn't the whole error, since tunnelling, other paths, anharmonic motion and the other atoms' entropy are left out. None is given where a barrier is too low for the theory, or from a molecule that the method binds by under 3kT. They haven't been checked against measurements, and aren't rates of growth or etching.", "tables": [{"of": "From the gas over the saddle. It's for a free site and an ideal gas at 1 Torr, and holds while adsorbed molecules mostly desorb again. None is given where they would mostly fill the site.", "rates": [{"celsius": 100, "log10_per_second": {"r²SCAN+rVV10": null, "CCSD(T) on a cluster": 4.3, "HSE06-D3(BJ)": 4.7, "rev-vdW-DF2": null, "RPBE": -0.2, "ωB97M-V": 4.7}}, {"celsius": 200, "log10_per_second": {"r²SCAN+rVV10": null, "CCSD(T) on a cluster": 4.0, "HSE06-D3(BJ)": 4.3, "rev-vdW-DF2": 4.8, "RPBE": 0.4, "ωB97M-V": 4.3}}, {"celsius": 300, "log10_per_second": {"r²SCAN+rVV10": 4.9, "CCSD(T) on a cluster": 3.8, "HSE06-D3(BJ)": 4.1, "rev-vdW-DF2": 4.5, "RPBE": 0.9, "ωB97M-V": 4.0}, "spread_in_decades": 1.1}, {"celsius": 400, "log10_per_second": {"r²SCAN+rVV10": 4.6, "CCSD(T) on a cluster": 3.7, "HSE06-D3(BJ)": 3.9, "rev-vdW-DF2": 4.3, "RPBE": 1.2, "ωB97M-V": 3.9}, "spread_in_decades": 0.9}]}, {"of": "From the adsorbed complex over the saddle. The molecule can desorb instead, so this doesn't rank gases by how readily they react.", "rates": [{"celsius": 100, "log10_per_second": {"r²SCAN+rVV10": 10.7, "CCSD(T) on a cluster": 10.1, "HSE06-D3(BJ)": 9.9, "rev-vdW-DF2": 10.7, "RPBE": null, "ωB97M-V": 10.4}, "spread_in_decades": 0.8}, {"celsius": 200, "log10_per_second": {"r²SCAN+rVV10": 11.2, "CCSD(T) on a cluster": 10.8, "HSE06-D3(BJ)": 10.5, "rev-vdW-DF2": 11.2, "RPBE": null, "ωB97M-V": 10.9}, "spread_in_decades": 0.7}, {"celsius": 300, "log10_per_second": {"r²SCAN+rVV10": 11.5, "CCSD(T) on a cluster": 11.2, "HSE06-D3(BJ)": 11.0, "rev-vdW-DF2": 11.5, "RPBE": null, "ωB97M-V": 11.3}, "spread_in_decades": 0.5}, {"celsius": 400, "log10_per_second": {"r²SCAN+rVV10": 11.8, "CCSD(T) on a cluster": 11.5, "HSE06-D3(BJ)": 11.3, "rev-vdW-DF2": 11.8, "RPBE": null, "ωB97M-V": 11.6}, "spread_in_decades": 0.5}]}]}, "notes": ["A separate search over sites and conformers found no product of this equation alone that lies more than 0.05 eV below this path's.", "DFT's first path began at -0.28 eV from the reactants apart in r²SCAN+rVV10, had no saddle, and left the barrier unknown. It then tried the proposed paths that have saddles. This record gives the second path. The first's last energy is -0.23 eV."], "states": {"about": "All of these are r²SCAN+rVV10's, unless a key names another method. An atom's number is its place in the cell, and a bonded neighbour is any atom within about 1.3 times the sum of the covalent radii, which at a saddle can be a mere contact. Energies count from the surface before the step, with any arriving gas far away. An imaginary wavenumber is from DFT's curvature along a direction that the optimiser's model gave, so its size is a lower limit. Stiff vibrations are the harmonic ones above 1300 cm⁻¹, of the atoms around the reacting bonds alone. A slab's gap and edges are those of the whole thin slab at its k-points, surface states and underside included, so they aren't the material's own. Where a molecule has no bound empty level, its LUMO is a state of its box. The dipole is the whole cell's, and is positive where its positive end is on top.", "in_order": [{"state": "the surface before the step", "is": "a minimum", "lengths_Å": {"H100–N108": 1.73, "O99–H100": 1.01, "Si101–N108": 1.75}, "stiff_vibrations_per_cm": [1343, 2231, 2249, 2795, 3460], "bonded_neighbours_Å": {"O99": "H100 1.01, Si79 1.61", "H100": "O99 1.01", "Si101": "H103 1.48, H102 1.48, O92 1.63, N108 1.75", "N108": "H118 1.02, C105 1.50, Si101 1.75"}, "bader_charges_e": {"O99": -1.51, "H100": 0.64, "Si101": 3.06, "N108": -1.52}, "gap_eV": {"r²SCAN+rVV10": 5.07, "HSE06-D3(BJ)": 5.98}, "band_edges_from_the_vacuum_eV": {"r²SCAN+rVV10": {"highest_filled": -6.92, "lowest_empty": -1.85}, "HSE06-D3(BJ)": {"highest_filled": -7.6, "lowest_empty": -1.62}}, "dipole_e_Å": -0.45}, {"state": "the arriving gas", "is": "a molecule of H₂O", "lengths_Å": {"O119–H120": 0.96}, "stiff_vibrations_per_cm": [1642, 3811, 3913], "bonded_neighbours_Å": {"O119": "H120 0.96, H121 0.96", "H120": "O119 0.96"}, "bader_charges_e": {"O119": -1.13, "H120": 0.57}, "homo_lumo_gap_eV": {"r²SCAN+rVV10": 7.22, "HSE06-D3(BJ)": 7.97}}, {"state": "the adsorbed complex", "is": "a minimum off the path, the lowest that was found with the gas whole, which may lie at another site", "energy_eV": -0.5, "lengths_Å": {"O119–H120": 0.98, "O119–H96": 1.61, "H120–O99": 1.81}, "stiff_vibrations_per_cm": [1336, 1647, 2221, 2244, 2901, 3464, 3523, 3843], "bonded_neighbours_Å": {"H96": "O95 1.00", "O99": "H100 1.01, Si79 1.62", "O119": "H121 0.96, H120 0.98", "H120": "O119 0.98"}, "bader_charges_e": {"H96": 0.66, "O99": -1.51, "O119": -1.19, "H120": 0.63, "sum over the atoms from the gas": 0.03}, "gap_eV": {"r²SCAN+rVV10": 5.13, "HSE06-D3(BJ)": 6.03}, "dipole_e_Å": -0.4}, {"state": "the path's start", "is": "a minimum", "energy_eV": -0.28, "lengths_Å": {"Si101–O119": 2.98, "H120–O99": 2.02, "H100–N108": 1.61, "O119–H120": 0.97, "O99–H100": 1.04, "Si101–N108": 1.76}}, {"state": "the saddle", "is": "a saddle", "energy_eV": -0.25, "lengths_Å": {"Si101–O119": 2.87, "H120–O99": 1.91, "H100–N108": 1.33, "O119–H120": 0.97, "O99–H100": 1.18, "Si101–N108": 1.79}, "angles_deg": {"H120–O119–Si101": 92, "N108–Si101–O119": 80, "O119–H120–O99": 149, "H100–O99–H120": 83, "O99–H100–N108": 170, "Si101–N108–H100": 105}, "imaginary_wavenumber_per_cm": 497, "bonded_neighbours_Å": {"O99": "H100 1.18, Si79 1.60", "H100": "O99 1.18, N108 1.33", "Si101": "H103 1.47, H102 1.47, O92 1.65, N108 1.79", "N108": "H118 1.02, H100 1.33, C105 1.52, Si101 1.79", "O119": "H121 0.96, H120 0.97", "H120": "O119 0.97"}, "bader_charges_e": {"O99": -1.53, "H100": 0.59, "Si101": 3.04, "N108": -1.46, "O119": -1.18, "H120": 0.61}, "gap_eV": {"r²SCAN+rVV10": 5.63, "HSE06-D3(BJ)": 6.58}, "dipole_e_Å": -0.43}, {"state": "the path's end", "is": "a minimum", "energy_eV": -0.45, "lengths_Å": {"Si101–O119": 1.81, "H120–O99": 1.02, "H100–N108": 1.02, "O119–H120": 1.52, "O99–H100": 2.28, "Si101–N108": 1.91}, "stiff_vibrations_per_cm": [1301, 1605, 2157, 2226, 2653, 3410, 3475, 3845], "bonded_neighbours_Å": {"O99": "H120 1.02, Si79 1.60", "H100": "N108 1.02", "Si101": "H103 1.48, H102 1.49, O92 1.76, O119 1.81, N108 1.91", "N108": "H118 1.02, H100 1.02, C105 1.53, Si101 1.91", "O119": "H121 0.96, Si101 1.81", "H120": "O99 1.02"}, "bader_charges_e": {"O99": -1.54, "H100": 0.42, "Si101": 3.08, "N108": -1.25, "O119": -1.38, "H120": 0.67}, "gap_eV": {"r²SCAN+rVV10": 5.29, "HSE06-D3(BJ)": 6.28}, "dipole_e_Å": -0.3}, {"state": "the surface after the step", "is": "a minimum", "lengths_Å": {"Si101–O119": 1.66, "H120–O99": 0.98, "O119–H120": 1.74}, "stiff_vibrations_per_cm": [2245, 2302, 3409, 3787], "bonded_neighbours_Å": {"O99": "H120 0.98, Si79 1.62", "Si101": "H102 1.47, H103 1.48, O92 1.63, O119 1.66", "O119": "H121 0.96, Si101 1.66", "H120": "O99 0.98"}, "bader_charges_e": {"O99": -1.49, "Si101": 3.09, "O119": -1.44, "H120": 0.66}, "gap_eV": {"r²SCAN+rVV10": 6.16, "HSE06-D3(BJ)": 7.28}, "band_edges_from_the_vacuum_eV": {"r²SCAN+rVV10": {"highest_filled": -8.39, "lowest_empty": -2.24}, "HSE06-D3(BJ)": {"highest_filled": -9.29, "lowest_empty": -2.01}}, "dipole_e_Å": -0.76}, {"state": "the leaving gas", "is": "a molecule of C₄H₁₁N", "lengths_Å": {"H100–N108": 1.02}, "stiff_vibrations_per_cm": [1646, 3461, 3539], "bonded_neighbours_Å": {"H100": "N108 1.02", "N108": "H118 1.02, H100 1.02, C105 1.47"}, "bader_charges_e": {"H100": 0.33, "N108": -1.03}, "homo_lumo_gap_eV": {"r²SCAN+rVV10": 5.49, "HSE06-D3(BJ)": 5.95}}]}, "structures": {"about": "Positions in Å of the reacting groups and the atoms that hold them, with the vacuum along +z. The slab is periodic in its plane, so two bonded atoms may be printed a cell apart. The minima and saddles are r²SCAN+rVV10's.", "the path's start": "Si79 11.23 6.60 14.89; O92 11.23 0.83 15.77; O99 11.18 5.37 15.93; H100 11.87 4.59 15.98; Si101 11.42 2.14 16.76; H102 10.12 2.84 16.70; H103 11.78 1.65 18.10; C104 14.89 4.11 15.69; C105 14.08 3.17 16.58; C106 14.10 3.68 18.01; C107 14.65 1.76 16.49; N108 12.65 3.19 16.07; H109 14.92 3.75 14.66; H110 14.48 5.12 15.70; H111 15.92 4.16 16.05; H112 13.71 4.69 18.07; H113 13.51 3.05 18.68; H114 15.13 3.69 18.37; H115 14.61 1.39 15.46; H116 14.10 1.06 17.12; H117 15.70 1.75 16.80; H118 12.69 2.99 15.07; O119 11.08 4.42 18.65; H120 11.00 5.06 17.92; H121 10.20 4.37 19.03", "the saddle": "Si79 11.23 6.58 14.91; O92 11.22 0.84 15.77; O99 11.19 5.35 15.93; H100 11.91 4.42 16.01; Si101 11.31 2.14 16.80; H102 10.00 2.80 16.72; H103 11.71 1.65 18.12; C104 14.73 4.26 15.76; C105 13.95 3.27 16.61; C106 13.96 3.74 18.06; C107 14.56 1.88 16.47; N108 12.53 3.24 16.09; H109 14.78 3.94 14.71; H110 14.28 5.26 15.80; H111 15.75 4.35 16.13; H112 13.55 4.74 18.15; H113 13.39 3.08 18.71; H114 14.99 3.75 18.41; H115 14.53 1.54 15.43; H116 14.04 1.14 17.09; H117 15.61 1.89 16.79; H118 12.59 2.99 15.10; O119 10.98 4.39 18.54; H120 10.95 5.02 17.80; H121 10.08 4.37 18.88", "the path's end": "Si79 11.20 6.59 14.82; O92 11.24 0.90 15.81; O99 11.25 5.22 15.63; H100 13.01 3.76 15.77; Si101 11.38 2.31 16.84; H102 10.06 2.83 16.39; H103 11.56 1.52 18.08; C104 15.38 2.79 15.40; C105 14.34 2.29 16.40; C106 14.59 2.91 17.77; C107 14.33 0.77 16.48; N108 12.97 2.75 15.88; H109 15.23 2.34 14.42; H110 15.35 3.87 15.30; H111 16.38 2.51 15.75; H112 14.54 4.00 17.73; H113 13.87 2.56 18.51; H114 15.59 2.62 18.09; H115 14.05 0.33 15.52; H116 13.63 0.41 17.23; H117 15.33 0.42 16.73; H118 12.87 2.36 14.94; O119 11.72 3.89 17.67; H120 11.42 4.91 16.59; H121 11.21 3.99 18.48"}, "notes_on_the_results": {"doubts": ["At the path's end what is to leave is still bonded to an overfull atom (Si101–N108). No sound way on from there was found, so a higher saddle may follow."]}, "run_times": ["search for the lowest product with the learned potential PET-MAD and D3(BJ), 2 runs (121 to 134 atoms): 442 to 726 s each on 16 vCPUs (Intel Xeon).", "first guesses at the step's saddles with the learned potential PET-MAD and D3(BJ), 2 runs (121 to 134 atoms): 393 to 484 s each on 16 vCPUs (AMD EPYC, Intel Xeon).", "relaxations with a learned potential, and not DFT, 3 runs (105 to 121 atoms): 47 to 72 s each on one shared H100.", "checks of the proposed structures with the learned potential PET-MAD and D3(BJ), 3 runs (121 to 134 atoms): 71 to 273 s each on 8 vCPUs (Intel Xeon).", "r²SCAN+rVV10 relaxation in our DFT code, with the learned potential PET-MAD choosing the steps, 16 runs (101 to 121 atoms): 34 to 190 s each on 16 vCPUs (AMD EPYC, Intel Xeon).", "r²SCAN+rVV10 single point in our DFT code, with a search for lower electronic states, 21 runs (101 to 121 atoms): 40 to 100 s each on 16 vCPUs (AMD EPYC, Intel Xeon).", "r²SCAN+rVV10 relaxation of a molecule in our DFT code, with the learned potential PET-MAD choosing the steps (33 atoms): 33 s on 16 vCPUs (AMD EPYC).", "r²SCAN+rVV10 single point of a molecule in our DFT code, with a search for lower electronic states (33 atoms): 30 s on 16 vCPUs (AMD EPYC).", "search for the step's paths with the learned potential PET-MAD and D3(BJ) (121 atoms): 2,615 s on 16 vCPUs (AMD EPYC).", "searches for saddles and their ends with a learned potential, and not DFT, 3 runs (121 atoms): 26 to 354 s each on one shared H100.", "turning groups about their bonds, with no energies: 2 s on 4 vCPUs (AMD EPYC).", "r²SCAN+rVV10 relaxation of a molecule in our DFT code, with the learned potential PET-MAD choosing the steps, 4 runs (3 to 16 atoms): 12 to 44 s each on 8 vCPUs (AMD EPYC).", "r²SCAN+rVV10 single point of a molecule in our DFT code, with a search for lower electronic states, 4 runs (3 to 16 atoms): 15 to 55 s each on 8 vCPUs (AMD EPYC, Intel Xeon).", "r²SCAN+rVV10 search for saddles and their ends in our DFT code, with the learned potential PET-MAD choosing the steps, 4 runs (121 atoms): 1,294 to 2,813 s each on 16 vCPUs (AMD EPYC, Intel Xeon).", "rev-vdW-DF2 single point of a molecule in our DFT code, with a search for lower electronic states, 3 runs (3 to 16 atoms): 11 to 35 s each on 8 vCPUs (AMD EPYC, Intel Xeon).", "RPBE single point of a molecule in our DFT code, with a search for lower electronic states, 3 runs (3 to 16 atoms): 6 to 22 s each on 8 vCPUs (AMD EPYC, Intel Xeon).", "HSE06-D3(BJ) single point of a molecule in our DFT code, with a search for lower electronic states, 3 runs (3 to 16 atoms): 12 to 56 s each on 8 vCPUs (AMD EPYC, Intel Xeon).", "ωB97M-V single point of a molecule in our DFT code, with a search for lower electronic states, 3 runs (3 to 16 atoms): 34 to 141 s each on 8 vCPUs (AMD EPYC, Intel Xeon).", "rev-vdW-DF2 single point in our DFT code, with a search for lower electronic states (118 atoms): 51 s on 16 vCPUs (AMD EPYC).", "RPBE single point in our DFT code, with a search for lower electronic states (118 atoms): 40 s on 16 vCPUs (AMD EPYC).", "HSE06-D3(BJ) single point in our DFT code, with a search for lower electronic states (118 atoms): 16 s on one H200.", "ωB97M-V single point in our DFT code, with a search for lower electronic states (118 atoms): 30 s on one H200.", "rev-vdW-DF2 single points on 3 structures in our DFT code, with a search for lower electronic states (121 atoms): 132 s on 16 vCPUs (Intel Xeon).", "RPBE single points on 3 structures in our DFT code, with a search for lower electronic states (121 atoms): 102 s on 16 vCPUs (Intel Xeon).", "HSE06-D3(BJ) single points on 3 structures in our DFT code, with a search for lower electronic states (121 atoms): 44 s on one H200.", "ωB97M-V single points on 3 structures in our DFT code, with a search for lower electronic states (121 atoms): 64 s on one H200.", "r²SCAN+rVV10 force constants by finite differences in our DFT code, 7 runs (105 to 121 atoms): 360 to 749 s each on 16 vCPUs (AMD EPYC).", "r²SCAN+rVV10 force constants by finite differences in our DFT code, 3 runs (3 to 16 atoms): 35 to 171 s each on 8 vCPUs (AMD EPYC, Intel Xeon).", "rev-vdW-DF2 single points on 4 structures in our DFT code, with a search for lower electronic states (121 atoms): 259 s on 16 vCPUs (AMD EPYC).", "RPBE single points on 4 structures in our DFT code, with a search for lower electronic states (121 atoms): 207 s on 16 vCPUs (Intel Xeon).", "HSE06-D3(BJ) single points on 4 structures in our DFT code, with a search for lower electronic states (121 atoms): 52 s on one H200.", "ωB97M-V single points on 4 structures in our DFT code, with a search for lower electronic states (121 atoms): 86 s on one H200.", "single points of a molecule or a capped cluster in HSE06-D3(BJ), ωB97M-V, r²SCAN+rVV10, in a triple-zeta basis, in our DFT code, 7 runs (3 to 29 atoms): 4 to 36 s each on 8 vCPUs (AMD EPYC, Intel Xeon).", "CCSD(T) of a molecule or a capped cluster in a triple-zeta basis, with MP2 in a quadruple-zeta one, in our DFT code (26 atoms): 287 s on 16 vCPUs (AMD EPYC).", "CCSD(T) of a molecule or a capped cluster in a triple-zeta basis, with MP2 in a quadruple-zeta one, in our DFT code, 3 runs (3 to 16 atoms): 4 to 66 s each on 8 vCPUs (AMD EPYC, Intel Xeon).", "CCSD(T) of a molecule or a capped cluster in a triple-zeta basis, with MP2 in a quadruple-zeta one, in our DFT code, 3 runs (29 atoms): 148 to 200 s each on 32 vCPUs (AMD EPYC, Intel Xeon)."]}